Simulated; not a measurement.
{"formula": "Ta6GaSb", "space_group": "Pm-3", "property": "electric field gradients and quadrupole couplings", "method": {"name": "r²SCAN", "program": "dft", "known_error": "In our tests on 74 crystals, 83 quadrupole couplings of various elements lay typically 10% from the measured ones, and within 25% four times in five, though small ones can be far off."}, "notes": ["The gradients are for atoms at rest. Vzz is the tensor's principal value of largest size. A coupling is the size of eQVzz/h, for the isotope's tabulated quadrupole moment Q (Stone, IAEA, INDC(NDS)-0833, 2021).", "Spin–orbit coupling is left out, which can move the gradients at and beside Ta and Sb. In our tests it moved some heavy elements' by next to nothing, and Bi's in Bi₂Se₃ by over half."], "values": {"sites": {"Ta": {"Vzz_1e21_V_per_m2": -6.13, "asymmetry": 0.52, "Vzz_axis": "along ⟨100⟩", "isotope": "181Ta", "quadrupole_coupling_size_MHz": 470, "highest_NQR_line_MHz": 97.8}, "Ga": {"Vzz_1e21_V_per_m2": 0.0}, "Sb": {"Vzz_1e21_V_per_m2": 0.0}}}, "structure": {"cell": {"a": 5.223}, "sites": [["Ta", "6f", 0.2487, 0, 0.5], ["Ga", "1a", 0, 0, 0], ["Sb", "1b", 0.5, 0.5, 0.5]], "relaxed_in": "r²SCAN", "starting_structure": "a calculated one, made by putting other elements into a structure from the Materials Project or the Crystallography Open Database and relaxing it with the learned potential PET-OMat"}, "ground_state": {"method": "r²SCAN", "program": "dft", "energy_above_hull_meV_per_atom": 76, "magnetic_order": "none"}, "notes_on_the_results": {"notes": ["By Löwdin's projections, Ta's d orbitals hold 4.16 electrons, and dxy + dx²−y² − (dxz + dyz)/2 − dz² is +0.05, with z along the axis of Vzz. These counts move charge from anions to cations, so they compare only between sites with like neighbours, and to about 0.03 electron. A positive imbalance makes Vzz more positive, but uneven p orbitals, which aren't counted, often outweigh it."]}, "run_times": {"this_property": ["r²SCAN single point with electric field gradients (8 atoms, 2,662 k-points): 5 s on 16 vCPUs (AMD EPYC).", "r²SCAN single point with electric field gradients (8 atoms, 1,372 k-points): 36 s on 4 vCPUs (Intel Xeon).", "r²SCAN single point (8 atoms, 686 k-points): 26 s on 4 vCPUs (Intel Xeon).", "Together these used 5.5 vCPU-minutes."]}}